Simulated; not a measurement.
{"formula": "Y12Co6Ga", "space_group": "Im-3", "property": "magnetic ground state among collinear orders", "method": {"name": "r²SCAN", "program": "dft", "known_error": "On metals of V to Ni other than oxides and halides in our tests, it told rightly whether a magnet has a net moment or is an antiferromagnet in 82 of 96, made strong magnets' net moments 14% too large on average, and gave moments to 13 of 22 that have no magnetic order. Its competing phases and elements may have used any of our builds. Put on one zero, their energies agreed within 0.13 meV per atom in nine of ten, but about one magnetic run in fifty ended in another state."}, "notes": ["The moments are spins alone, and a site's is that within a sphere whose radius is about 0.4 of its atom's shortest bond.", "Moments that are too large can reverse the polarisation's sign, as they do in iron.", "r²SCAN puts the magnetic metals Cr, Fe and Co too low in energy beside many of their compounds, so one that has been made can seem unstable, most of all where that element is among its competing phases.", "In our tests r²SCAN made most magnetic metals' net moments too large, a few by over half. A weak moment can be several times too large, and even a large one may not be real."], "caution": "Some of these results are doubtful; see the notes after them.", "values": {"magnetic_order": "ferrimagnetic", "kind_of_order_is_decided_in_this_method": true, "net_moment_μB_per_formula_unit": 1.08, "magnetisation_T": 0.028, "site_moments_μB": {"Y": -0.13, "Co": 1.02}, "spin_polarisation_at_fermi_level_percent": -43, "list_of_orders": [{"order": "parallel spins on Co", "energy_meV_per_magnetic_atom": 0}, {"order": "spins opposed in none of the Co–Co pairs at 2.17 Å, 1/3 at 3.91 Å and all at 7.35 Å", "energy_meV_per_magnetic_atom": 16.4}, {"order": "spins opposed in none of the Co–Co pairs at 2.17 Å, all at 3.91 Å and all at 7.35 Å", "energy_meV_per_magnetic_atom": 40}, {"order": "spins opposed in all of the Co–Co pairs at 2.17 Å, half at 3.91 Å and all at 7.35 Å (0.4 μB on Co)", "energy_meV_per_magnetic_atom": 58}]}, "structure": {"cell": {"a": 9.683}, "sites": [["Y", "24g", 0, 0.1907, 0.2998], ["Co", "12e", 0.1118, 0, 0.5], ["Ga", "2a", 0, 0, 0]], "relaxed_in": "r²SCAN", "starting_structure": "a calculated one from the Alexandria database"}, "ground_state": {"method": "r²SCAN", "program": "dft", "energy_above_hull_meV_per_atom": 29}, "notes_on_the_results": {"notes": ["By their coarse meshes of k-points, the list's energies can be several meV off.", "The polarisation is averaged over about 0.1 eV, and is negative since it favours the minority spin.", "The sites' moments are largely cancelled by an opposed spin that is spread over the other atoms and between them.", "This is the lowest state found from seven collinear starts. The list's distances and energies, per Co, are from rougher runs with fewer k-points, on the structure relaxed from parallel spins. With the two compared states relaxed and with the full k-points, the best other state whose large spins aren't parallel lies 13.6 meV per Co higher. The list leaves out further states, from +58 up.", "It isn't a half-metal: the minority spin has a gap of 0.08 eV, but the Fermi level lies 0.22 eV below it."]}}